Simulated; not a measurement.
{"formula": "ScVO2(SeO3)2", "space_group": "P2_1/c", "property": "electronic permittivity and Born charges", "method": {"name": "HSE06 perturbation theory, with the ions held, on the structure from r²SCAN", "program": "dft", "known_error": "In our tests of HSE06 on 19 crystals without moments, the electronic permittivity was typically 2% from the measured one, and at worst 35% too low."}, "notes": ["The indices and the reflectance, at normal incidence, hold well below the gap and above the vibrations, and the polarisability is by Clausius and Mossotti's relation. A single permittivity is a mean over directions, and the single index and the reflectance follow from the mean electronic permittivity. The principal indices are listed lowest first, and the birefringence is their spread.", "Tensors have x along a and y in the plane of a and b, and a Born tensor is that of the atom at its site's listed position, with a row for each direction of the field. An element's sites are numbered in the structure's order.", "The structure's stability wasn't tested in HSE06.", "The remaining notes are on the crystal's structure and ground state.", "In our tests on thirteen oxides of pentavalent V, the gap in r²SCAN was from 13% narrower than the measured one to 30% wider, and more often wider."], "values": {"electronic_permittivity": 3.62, "refractive_index": 1.9, "principal_refractive_indices": [1.856, 1.904, 1.949], "birefringence": 0.093, "reflectance_below_the_gap": 0.097, "electronic_polarisability_Å3_per_formula_unit": 18.1, "electronic_permittivity_tensor": [[3.76, 0, 0.07], [0, 3.45, 0], [0.07, 0, 3.66]], "born_charges_e": [{"site": "Sc", "mean": 4.65, "tensor": [[4.83, -0.57, -0.34], [-0.06, 4.93, 0.06], [-0.17, -0.37, 4.19]]}, {"site": "V", "mean": 4.35, "tensor": [[5.14, -0.99, -0.65], [-0.7, 3.55, 0.04], [-0.17, -0.26, 4.35]]}, {"site": "Se1", "mean": 3.09, "tensor": [[3.22, -0.47, 1.29], [0.21, 3.39, 0.49], [0.78, 0.01, 2.65]]}, {"site": "Se2", "mean": 3.02, "tensor": [[2.83, -0.37, 0.03], [-0.1, 2.14, 0.16], [0, 0.92, 4.08]]}, {"site": "O1", "mean": -1.98, "tensor": [[-2.31, 1.16, 0.04], [1.44, -2.71, -0.53], [-0.07, 0.09, -0.92]]}, {"site": "O2", "mean": -2.03, "tensor": [[-2.42, 1.1, -0.03], [1.49, -2.42, -0.21], [-0.71, 0.32, -1.25]]}, {"site": "O3", "mean": -2.02, "tensor": [[-1.98, 0.89, -1.31], [0.48, -1.38, 0.02], [-0.27, 0.09, -2.69]]}, {"site": "O4", "mean": -1.8, "tensor": [[-1.42, -0.17, 0.93], [0.09, -0.73, -0.03], [0.97, 0.42, -3.26]]}, {"site": "O5", "mean": -2.13, "tensor": [[-2.28, -1.91, 1.01], [-1.52, -2.79, 0.96], [0.77, 0.94, -1.33]]}, {"site": "O6", "mean": -1.86, "tensor": [[-1.04, 0.23, -0.19], [0.19, -1.67, 0.62], [-0.5, 1.91, -2.88]]}, {"site": "O7", "mean": -1.94, "tensor": [[-2.07, -0.31, -0.64], [0.33, -1.48, -0.58], [-0.52, -0.91, -2.26]]}, {"site": "O8", "mean": -1.34, "tensor": [[-2.49, -0.26, -0.14], [-0.21, -0.84, 0.01], [-0.11, -0.02, -0.69]]}]}, "structure": {"cell": {"a": 9.005, "b": 5.138, "c": 15.037, "beta": 110.46}, "sites": [["Sc", "4e", 0.1927, 0.1954, 0.1105], ["V", "4e", 0.3715, 0.6472, 0.0162], ["Se", "4e", 0.06, 0.1942, 0.3697], ["Se", "4e", 0.3939, 0.7092, 0.8045], ["O", "4e", 0.0023, 0.5219, 0.5997], ["O", "4e", 0.1072, 0.5123, 0.1645], ["O", "4e", 0.1593, 0.0801, 0.4841], ["O", "4e", 0.2959, 0.7268, 0.8839], ["O", "4e", 0.3001, 0.6107, 0.5609], ["O", "4e", 0.3193, 0.0662, 0.2475], ["O", "4e", 0.4167, 0.0972, 0.6266], ["O", "4e", 0.4403, 0.2122, 0.4597]], "relaxed_in": "r²SCAN", "starting_structure": "a measured one from the Crystallography Open Database"}, "ground_state": {"method": "r²SCAN", "program": "dft", "energy_above_hull_meV_per_atom": 0, "magnetic_order": "none"}, "notes_on_the_results": {"notes": ["The remaining notes are on the crystal's structure and ground state.", "Another structure of this formula, a measured one (COD 4336279) in space group P2_1/c too but with its atoms arranged differently, lies 7 meV per atom above the crystal."]}, "run_times": {"this_property": ["HSE06 single point (48 atoms, 6 k-points): 31 s on 16 vCPUs (Intel Xeon).", "HSE06 DFPT permittivity and Born charges with their ground state (48 atoms, 6 k-points, further k-points of its own for the field's response): 2.6 min on 32 vCPUs (Intel Xeon).", "Together these used 90 vCPU-minutes."]}}